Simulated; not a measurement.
{"material": "amorphous Ge₄₃Si₁₇Se₄₀", "family": "infrared chalcogenide glasses", "design": {"base": "Ge", "second": "Si", "second_percent": 17, "third": "Se", "third_percent": 40, "fourth": null, "fourth_percent": 0}, "nominal_atomic_percent": {"Ge": 43.0, "Se": 40.0, "Si": 17.0}, "method": "One cell of this glass, which learned potentials quenched from the melt and DFT then relaxed. One cell's values scatter about the glass's. The melts were cooled under a load, which was chosen to bring six trial glasses near their measured densities. So fast a quench leaves more disorder than a real glass has, and the composition may really crystallise or unmix. VASP then calculated the cells in r²SCAN+rVV10 at one k-point, without spin. A cell counts as relaxed if no force is over 0.15 eV/Å. A learned potential proposes how the ions follow a strain or a field, and directions in which it slides are pinned. That can leave one cell's modulus a fifth too high. The moduli are Voigt's averages, an upper bound. Neighbours are counted within 0.4 Å of the sum of their covalent radii but not across four-membered rings, and their means are over the atoms. The mean bond length averages each kind of bond's median. The formation energy is from the elements' crystals and molecules, whose runs had their own cutoff and k-meshes, with no correction. The electrons' responses are plain r²SCAN's. The spectrum is of independent electrons on a finer mesh, with the empty bands raised by HSE06's shift. Tauc's line is fitted where α is 100,000 to 400,000 per cm. The index is at 1550 nm, from that spectrum alone. The index leaves out the defects' absorption, below the Tauc gap or under 0.25 eV in r²SCAN. A nearly gapless cell's index can be a fifth from the others'.", "check_against_measurements": {"summary": "Against measurements on chalcogenide films and glasses, this method's mean error, and its root-mean-square error in a change, were: density 3% low and 4% (32 cases, and 1 with no value); Young's modulus 14% low and 20% (32 cases); index 7% high and 11% (18 cases); dielectric constant κ 4% high and 24% (8 cases, and 2 with no value); Tauc gap 22% low and 29% (27 cases). Over amorphous materials of all sorts, they were 1% high and 2% for 50 bond lengths, and 1% high and 13% for 53 coordination numbers. Between like materials the Tauc gap did no better than predicting no change. There were too few cases to judge dielectric constant κ. No formation energy or thermal conductivity was compared.", "properties": {"density": {"bar": "met", "least_change_taken_as_resolved": "10%"}, "Young's modulus": {"bar": "missed, with an error in a change of 20%, against a bar of 13% and 44% for predicting no change", "least_change_taken_as_resolved": "22%"}, "refractive index": {"bar": "missed, with an error in a change of 11%, against a bar of 3.5% and 22% for predicting no change", "least_change_taken_as_resolved": "13%"}, "mean bond length": {"bar": "missed, with an error in a change of 2.7% among films, against a bar of 2% and 22% for predicting no change", "least_change_taken_as_resolved": "4%"}, "mean coordination number": {"bar": "missed, with an error in a change of 13% (15% among films), against a bar of 10% and 69% for predicting no change", "least_change_taken_as_resolved": "17%"}}, "failed": {"Tauc gap, between like materials": "an error in a change of 29%, against a bar of 9% and 24% for predicting no change"}}, "atoms_in_the_cell": {"Ge": 43, "Se": 40, "Si": 17}, "density_g_per_cm3": 4.425, "youngs_modulus_gpa": 40.58, "mean_coordination": 3.18, "mean_bond_length_angstrom": 2.429, "formation_energy_ev_per_atom": -0.1, "static_dielectric_constant": 14.65, "refractive_index": 3.576, "tauc_gap_ev": 0.93, "bulk_modulus_gpa": 29.029, "shear_modulus_gpa": 16.014, "electronic_dielectric_constant": 10.552, "hse06_gap_between_levels_at_gamma_ev": 0.953, "failures": [], "structure_from_the_learned_potential": {"cubic_cell_side_angstrom": 13.729, "positions_angstrom": {"Ge": [[0.44, 5.238, 0.095], [9.249, 4.416, 6.864], [11.216, 1.041, 5.107], [4.76, 8.746, 6.654], [7.285, 3.599, 0.223], [0.001, 11.384, 5.199], [5.876, 10.821, 3.314], [2.774, 10.282, 6.952], [8.012, 7.848, 4.482], [9.11, 11.391, 10.216], [5.919, 2.864, 2.165], [10.509, 12.893, 8.782], [7.335, 11.669, 6.877], [9.903, 6.177, 5.069], [10.636, 2.322, 3.021], [9.825, 0.684, 13.17], [9.436, 4.479, 3.265], [9.147, 0.719, 1.848], [7.182, 0.308, 5.906], [6.524, 0.462, 9.65], [7.066, 4.262, 3.894], [12.692, 2.617, 1.453], [11.667, 10.844, 13.417], [11.624, 8.011, 10.79], [12.411, 9.753, 3.776], [11.026, 3.191, 9.52], [9.569, 12.014, 12.518], [11.953, 7.666, 5.102], [9.235, 8.903, 10.314], [5.225, 0.641, 11.812], [2.588, 8.914, 3.154], [7.089, 7.051, 1.056], [7.45, 11.398, 13.576], [11.028, 2.635, 7.001], [5.322, 10.185, 10.336], [1.891, 4.17, 3.4], [11.608, 11.437, 2.132], [9.521, 12.301, 2.892], [9.42, 13.159, 5.146], [6.603, 9.735, 5.428], [6.854, 11.766, 9.316], [11.583, 1.998, 11.891], [0.175, 10.973, 12.032]], "Se": [[12.918, 4.688, 9.991], [7.952, 8.146, 8.371], [6.172, 6.51, 3.481], [8.713, 1.009, 8.708], [11.967, 8.409, 7.407], [3.19, 5.392, 1.52], [6.93, 4.054, 6.264], [9.886, 11.423, 6.776], [4.439, 12.1, 6.999], [13.343, 4.847, 2.42], [13.283, 13.202, 2.244], [13.539, 0.596, 12.377], [8.852, 8.632, 2.243], [11.276, 8.396, 13.425], [4.785, 8.748, 0.219], [0.275, 1.459, 8.937], [4.876, 6.279, 9.589], [0.602, 7.13, 5.121], [8.172, 2.172, 12.256], [3.699, 12.394, 0.72], [7.772, 7.929, 12.082], [1.441, 0.974, 5.298], [12.388, 10.281, 10.233], [5.784, 4.607, 12.362], [5.795, 13.24, 3.802], [11.714, 3.987, 13.279], [9.217, 4.833, 9.213], [1.179, 8.683, 12.443], [2.233, 4.206, 7.828], [12.77, 4.015, 6.09], [2.166, 1.996, 2.085], [0.319, 9.198, 2.023], [4.989, 1.721, 8.237], [2.32, 11.019, 4.496], [8.99, 5.241, 0.964], [0.184, 11.856, 7.566], [3.928, 6.638, 5.961], [3.06, 10.984, 10.689], [2.42, 3.185, 11.322], [1.727, 7.868, 8.843]], "Si": [[0.141, 7.157, 7.373], [3.771, 3.223, 1.135], [1.474, 1.089, 10.898], [7.898, 10.772, 2.089], [5.703, 8.298, 8.838], [1.355, 0.131, 7.433], [4.304, 2.801, 12.579], [13.281, 13.625, 4.509], [3.539, 13.694, 8.331], [3.181, 6.248, 8.068], [3.324, 13.287, 10.637], [5.819, 13.152, 0.105], [6.706, 0.642, 1.964], [6.31, 9.641, 12.46], [0.042, 4.918, 7.921], [13.507, 7.728, 0.14], [4.042, 10.355, 1.74]]}}, "structure_relaxed_by_dft": {"cubic_cell_side_angstrom": 13.638, "positions_angstrom": {"Ge": [[0.502, 5.269, 0.118], [9.159, 4.4, 6.866], [11.157, 1.027, 5.044], [4.653, 8.677, 6.602], [7.2, 3.604, 0.263], [0.033, 11.321, 5.136], [5.816, 10.7, 3.254], [2.702, 10.207, 7.006], [7.999, 7.845, 4.522], [9.114, 11.27, 10.118], [5.807, 2.862, 2.211], [10.473, 12.772, 8.674], [7.227, 11.595, 6.818], [9.835, 6.143, 5.072], [10.57, 2.339, 2.985], [9.719, 0.717, 12.997], [9.328, 4.452, 3.306], [9.068, 0.793, 1.76], [7.115, 0.334, 5.873], [6.458, 0.415, 9.574], [6.968, 4.259, 3.945], [12.573, 2.679, 1.43], [11.651, 10.847, 13.331], [11.698, 7.917, 10.759], [12.266, 9.751, 3.781], [10.994, 3.11, 9.457], [9.528, 11.937, 12.419], [11.848, 7.664, 5.098], [9.293, 8.793, 10.218], [5.159, 0.627, 11.728], [2.583, 8.742, 3.145], [7.101, 7.085, 1.118], [7.396, 11.3, 13.461], [10.948, 2.633, 6.922], [5.3, 10.053, 10.213], [1.822, 4.214, 3.435], [11.523, 11.421, 2.114], [9.425, 12.28, 2.836], [9.332, 13.079, 5.106], [6.502, 9.671, 5.391], [6.847, 11.648, 9.254], [11.502, 1.984, 11.806], [0.254, 10.943, 12.005]], "Se": [[12.86, 4.625, 9.909], [7.973, 8.037, 8.262], [6.125, 6.543, 3.525], [8.645, 0.988, 8.671], [11.88, 8.297, 7.44], [3.083, 5.431, 1.466], [6.838, 4.035, 6.309], [9.821, 11.27, 6.662], [4.363, 12.073, 6.889], [13.185, 4.908, 2.426], [13.233, 13.16, 2.174], [13.406, 0.502, 12.275], [8.908, 8.598, 2.272], [11.253, 8.381, 13.363], [4.721, 8.61, 0.146], [0.207, 1.418, 8.885], [4.966, 6.113, 9.449], [0.577, 7.127, 5.09], [8.046, 2.248, 12.137], [3.615, 12.246, 0.651], [7.796, 7.84, 11.98], [1.501, 0.999, 5.225], [12.49, 10.164, 10.127], [5.669, 4.647, 12.336], [5.729, 13.136, 3.746], [11.539, 3.967, 13.168], [9.202, 4.78, 9.214], [1.281, 8.674, 12.485], [2.251, 4.058, 7.78], [12.666, 4.037, 6.002], [2.049, 2.032, 2.082], [0.327, 9.198, 2.084], [4.946, 1.777, 8.198], [2.342, 10.86, 4.484], [8.951, 5.227, 1.02], [0.136, 11.83, 7.484], [3.852, 6.536, 5.897], [3.008, 10.867, 10.49], [2.338, 3.166, 11.298], [1.771, 7.719, 8.886]], "Si": [[0.181, 7.099, 7.368], [3.679, 3.231, 1.124], [1.444, 1.052, 10.822], [7.854, 10.678, 2.057], [5.713, 8.171, 8.716], [1.348, 0.166, 7.357], [4.254, 2.783, 12.505], [13.241, 13.561, 4.443], [3.509, 0.015, 8.261], [3.195, 6.111, 8.018], [3.282, 13.175, 10.546], [5.735, 13.036, 0.092], [6.63, 0.648, 1.917], [6.281, 9.526, 12.338], [0.088, 4.85, 7.843], [13.474, 7.713, 0.234], [4.002, 10.21, 1.68]]}}, "run_times": ["melt and quench on a learned NEP in LAMMPS, and an anneal on PET-MAD-S 1.6, 6 runs (100 atoms): 981 to 1,047 s each on 4 vCPUs (AMD EPYC).", "r²SCAN+rVV10 relaxation in VASP, 6 runs (100 atoms): 324 to 1,221 s each on 16 vCPUs (AMD EPYC, Intel Xeon).", "r²SCAN response to a field in VASP, 4 runs (100 atoms): 2,103 to 3,889 s each on 16 vCPUs (AMD EPYC).", "r²SCAN+rVV10 force constants in VASP, 4 runs (100 atoms): 490 to 509 s each on 16 vCPUs (AMD EPYC).", "r²SCAN+rVV10 elastic constants in VASP, 6 runs (100 atoms): 585 to 813 s each on 16 vCPUs (AMD EPYC, Intel Xeon).", "HSE06 levels in VASP, 4 runs (100 atoms): 112 to 203 s each on 16 vCPUs (AMD EPYC).", "r²SCAN optical spectrum in VASP, 4 runs (100 atoms): 280 to 716 s each on 16 vCPUs (AMD EPYC, Intel Xeon)."]}